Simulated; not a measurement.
{"formula": "NaTlZn2Br6", "space_group": "C2/c", "property": "electric field gradients and quadrupole couplings", "method": {"name": "r²SCAN+rVV10", "program": "dft", "known_error": "In our tests on 74 crystals, 83 quadrupole couplings of various elements lay typically 10% from the measured ones, and within 25% four times in five, though small ones can be far off."}, "notes": ["The gradients are for atoms at rest. Vzz is the tensor's principal value of largest size. A coupling is the size of eQVzz/h, for the isotope's tabulated quadrupole moment Q (Stone, IAEA, INDC(NDS)-0833, 2021). A site's number counts its element's sites in the structure's order.", "Spin–orbit coupling is left out, which can move the gradients at and beside Tl. In our tests it moved some heavy elements' by next to nothing, and Bi's in Bi₂Se₃ by over half.", "We haven't compared a gradient at Tl with measurement, so the known error doesn't cover it.", "The remaining notes are on the crystal's structure and ground state.", "Without spin–orbit coupling, the gap in r²SCAN+rVV10 of a halide of Tl or Pb is typically about 10% too narrow.", "With spin–orbit coupling a gap in r²SCAN+rVV10 is usually too narrow, so it needn't be nearer the real one than the gap without."], "caution": "Some of these results are doubtful; see the notes after them.", "values": {"sites": {"Na": {"Vzz_1e21_V_per_m2": -0.89, "asymmetry": 0.01, "isotope": "23Na", "quadrupole_coupling_size_MHz": 2.25, "highest_NQR_line_MHz": 1.12}, "Tl": {"Vzz_1e21_V_per_m2": 7.25, "asymmetry": 0.61}, "Zn": {"Vzz_1e21_V_per_m2": 2.67, "asymmetry": 0.89, "isotope": "67Zn", "quadrupole_coupling_size_MHz": 7.88, "highest_NQR_line_MHz": 2.12}, "Br1": {"Vzz_1e21_V_per_m2": 27.6, "asymmetry": 0.35, "Vzz_axis": "towards a neighbouring Zn", "isotope": "79Br", "quadrupole_coupling_size_MHz": 206, "highest_NQR_line_MHz": 105}, "Br2": {"Vzz_1e21_V_per_m2": 22.4, "asymmetry": 0.1, "Vzz_axis": "towards a neighbouring Zn", "isotope": "79Br", "quadrupole_coupling_size_MHz": 167, "highest_NQR_line_MHz": 83.6}, "Br3": {"Vzz_1e21_V_per_m2": -24.2, "asymmetry": 0.73, "Vzz_axis": "at 88° to its shortest bond (to Zn)", "isotope": "79Br", "quadrupole_coupling_size_MHz": 181, "highest_NQR_line_MHz": 98.0}}}, "structure": {"cell": {"a": 13.681, "b": 13.703, "c": 6.806, "beta": 97.28}, "sites": [["Na", "4e", 0, 0.2126, 0.25], ["Tl", "4e", 0, 0.5972, 0.25], ["Zn", "8f", 0.1999, 0.0834, 0.7856], ["Br", "8f", 0.1233, 0.2195, 0.6211], ["Br", "8f", 0.1259, 0.3963, 0.191], ["Br", "8f", 0.1497, 0.0713, 0.1202]], "relaxed_in": "r²SCAN+rVV10", "starting_structure": "a calculated one from the Alexandria database"}, "ground_state": {"method": "r²SCAN+rVV10", "program": "dft", "energy_above_hull_meV_per_atom": 47, "magnetic_order": "none"}, "notes_on_the_results": {"notes": ["By Löwdin's projections, Br1's p orbital along the axis of Vzz holds 1.74 electrons, and the two across it 1.94 each on average; Br2's p orbital along the axis of Vzz holds 1.77 electrons, and the two across it 1.89 each on average; Br3's p orbital along the axis of Vzz holds 1.98 electrons, and the two across it 1.82 each on average. These counts move charge from anions to cations, so they compare only between sites with like neighbours, and to about 0.03 electron. In our tests an imbalance of under 0.2 electron followed the gradient poorly.", "Where the asymmetry is near 1, Vzz's sign and axis say little."]}, "run_times": {"this_property": ["r²SCAN+rVV10 single point with electric field gradients (20 atoms, 64 k-points): 29 s on 16 vCPUs (Intel Xeon).", "r²SCAN+rVV10 single point (20 atoms, 64 k-points): 27 s on 16 vCPUs (Intel Xeon).", "Together these used 15 vCPU-minutes."]}}